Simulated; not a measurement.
{"series": "Ions by the loss of X from WHX2, in the gas", "what_changes": "the ligand X", "about": "These values are gathered from the members' own records, and the series may have further members that aren't given here. A pair of members is compared in the methods that have both. The methods disagree on it if two put it in opposite orders, each by more than any stated margin, and it's otherwise too close to tell if one is within that margin. Signs are counted likewise. A percentage is null where the mean size is within the margin. Agreement between methods doesn't show that they're right.", "quantities": [{"quantity": "the threshold at 0 K of dissociative attachment, with the electron on what is lost, in eV", "methods_and_checks": ["A threshold is the least energy that an electron has to bring for the parts at rest, with no barrier or resonance calculated, and a negative one means that the step gives out energy. Single points in PySCF, in a triple-zeta basis with diffuse functions (quadruple zeta for CCSD(T)), on ωB97X-D3(BJ) structures, with a shared spin–orbit shift and, unless the value is vertical, zero-point energy. A member may never have been made. Each ion has the lowest form that any start reached. Other isomers weren't searched for, and may lie lower. Thresholds of attachment aren't checked against measurements."], "members": [{"member": "e⁻ + WCp2H → WCpH + Cp⁻ (X = Cp)", "ωB97M-V": 3.63, "PBE0-D3(BJ)": 3.62, "r²SCAN-D4": 3.55, "B2GP-PLYP-D3(BJ)": 3.8}, {"member": "e⁻ + WHF2 → WHF + F⁻ (X = F)", "note": "The doublet of WHF2 lies too close to its quartet to be sure of its spin.", "ωB97M-V": 2.55, "PBE0-D3(BJ)": 2.53, "r²SCAN-D4": 2.62, "B2GP-PLYP-D3(BJ)": 2.55, "CCSD(T)": 2.5}, {"member": "e⁻ + WHCl2 → WHCl + Cl⁻ (X = Cl)", "ωB97M-V": 0.94, "PBE0-D3(BJ)": 0.96, "r²SCAN-D4": 0.98, "B2GP-PLYP-D3(BJ)": 1.06, "CCSD(T)": 0.95}], "agreement": {"margin": 0.05, "all methods": {"on_each_member's_sign": {"agree": 3, "disagree": 0}, "on_each_pair's_order": {"agree": 3, "disagree": 0}}, "PBE0-D3(BJ) against ωB97M-V": {"on_each_member's_sign": {"agree": 3, "disagree": 0}, "on_each_pair's_order": {"agree": 3, "disagree": 0}, "mean_difference": -0.00333, "mean_absolute_difference_as_percent_of_the_mean_size": 0.7, "mean_absolute_difference_in_changes_between_members_as_percent_of_their_mean_size": 1.5}, "r²SCAN-D4 against ωB97M-V": {"on_each_member's_sign": {"agree": 3, "disagree": 0}, "on_each_pair's_order": {"agree": 3, "disagree": 0}, "mean_difference": 0.01, "mean_absolute_difference_as_percent_of_the_mean_size": 2.7, "mean_absolute_difference_in_changes_between_members_as_percent_of_their_mean_size": 5.6}, "B2GP-PLYP-D3(BJ) against ωB97M-V": {"on_each_member's_sign": {"agree": 3, "disagree": 0}, "on_each_pair's_order": {"agree": 3, "disagree": 0}, "mean_difference": 0.0967, "mean_absolute_difference_as_percent_of_the_mean_size": 4.1, "mean_absolute_difference_in_changes_between_members_as_percent_of_their_mean_size": 6.3}, "CCSD(T) against ωB97M-V": {"on_each_member's_sign": {"agree": 2, "disagree": 0}, "on_each_pair's_order": {"agree": 1, "disagree": 0}, "mean_difference": -0.02, "mean_absolute_difference_as_percent_of_the_mean_size": 1.7, "mean_absolute_difference_in_changes_between_members_as_percent_of_their_mean_size": 3.7}}}, {"quantity": "the threshold at 0 K of dissociative ionisation, in eV", "methods_and_checks": ["A threshold is the least energy that an electron has to bring for the parts at rest, with no barrier or resonance calculated, and a negative one means that the step gives out energy. Single points in PySCF, in a triple-zeta basis with diffuse functions (quadruple zeta for CCSD(T)), on ωB97X-D3(BJ) structures, with a shared spin–orbit shift and, unless the value is vertical, zero-point energy. A member may never have been made. Each ion has the lowest form that any start reached. Other isomers weren't searched for, and may lie lower. The check that follows covers only the members that are marked as within it. On 16 measured thresholds of dissociative ionisation (of halomethanes, three hydrides and three carbonyls), ωB97M-V is off by a mean of 0.25 eV (2.1%), which passes the limit of 3% that was set beforehand, as do its trends."], "members": [{"member": "e⁻ + WCp2H → WCpH⁺ + Cp + 2 e⁻ (X = Cp)", "ωB97M-V": 11.72, "PBE0-D3(BJ)": 11.62, "r²SCAN-D4": 11.51, "B2GP-PLYP-D3(BJ)": 11.98}, {"member": "e⁻ + WHF2 → WHF⁺ + F + 2 e⁻ (X = F)", "note": "The doublet of WHF2 lies too close to its quartet to be sure of its spin.", "ωB97M-V": 14.15, "PBE0-D3(BJ)": 14.1, "r²SCAN-D4": 14.23, "B2GP-PLYP-D3(BJ)": 14.15, "CCSD(T)": 14.14}, {"member": "e⁻ + WHCl2 → WHCl⁺ + Cl + 2 e⁻ (X = Cl)", "ωB97M-V": 12.7, "PBE0-D3(BJ)": 12.7, "r²SCAN-D4": 12.73, "B2GP-PLYP-D3(BJ)": 12.68, "CCSD(T)": 12.65}], "agreement": {"margin": 0.05, "all methods": {"on_each_member's_sign": {"agree": 3, "disagree": 0}, "on_each_pair's_order": {"agree": 3, "disagree": 0}}, "PBE0-D3(BJ) against ωB97M-V": {"on_each_member's_sign": {"agree": 3, "disagree": 0}, "on_each_pair's_order": {"agree": 3, "disagree": 0}, "mean_difference": -0.05, "mean_absolute_difference_as_percent_of_the_mean_size": 0.4, "mean_absolute_difference_in_changes_between_members_as_percent_of_their_mean_size": 4.1}, "r²SCAN-D4 against ωB97M-V": {"on_each_member's_sign": {"agree": 3, "disagree": 0}, "on_each_pair's_order": {"agree": 3, "disagree": 0}, "mean_difference": -0.0333, "mean_absolute_difference_as_percent_of_the_mean_size": 0.8, "mean_absolute_difference_in_changes_between_members_as_percent_of_their_mean_size": 11.9}, "B2GP-PLYP-D3(BJ) against ωB97M-V": {"on_each_member's_sign": {"agree": 3, "disagree": 0}, "on_each_pair's_order": {"agree": 3, "disagree": 0}, "mean_difference": 0.08, "mean_absolute_difference_as_percent_of_the_mean_size": 0.7, "mean_absolute_difference_in_changes_between_members_as_percent_of_their_mean_size": 11.5}, "CCSD(T) against ωB97M-V": {"on_each_member's_sign": {"agree": 2, "disagree": 0}, "on_each_pair's_order": {"agree": 1, "disagree": 0}, "mean_difference": -0.03, "mean_absolute_difference_as_percent_of_the_mean_size": 0.2, "mean_absolute_difference_in_changes_between_members_as_percent_of_their_mean_size": 2.8}}}, {"quantity": "the threshold at 0 K of dissociative attachment, with the electron on what remains, in eV", "methods_and_checks": ["A threshold is the least energy that an electron has to bring for the parts at rest, with no barrier or resonance calculated, and a negative one means that the step gives out energy. Single points in PySCF, in a triple-zeta basis with diffuse functions (quadruple zeta for CCSD(T)), on ωB97X-D3(BJ) structures, with a shared spin–orbit shift and, unless the value is vertical, zero-point energy. A member may never have been made. Each ion has the lowest form that any start reached. Other isomers weren't searched for, and may lie lower. Thresholds of attachment aren't checked against measurements."], "members": [{"member": "e⁻ + WCp2H → WCpH⁻ + Cp (X = Cp)", "ωB97M-V": 4.63, "PBE0-D3(BJ)": 4.67, "r²SCAN-D4": 4.5, "B2GP-PLYP-D3(BJ)": 4.73}, {"member": "e⁻ + WHF2 → WHF⁻ + F (X = F)", "note": "The methods disagree on the spin of WHF⁻: the sextet is lower in PBE0-D3(BJ) and r²SCAN-D4, by up to 0.13 eV. The relaxed WHF⁻ is taken as the quartet in every method. The doublet of WHF2 lies too close to its quartet to be sure of its spin.", "ωB97M-V": 4.64, "PBE0-D3(BJ)": 4.75, "r²SCAN-D4": 4.97, "B2GP-PLYP-D3(BJ)": 4.78, "CCSD(T)": 4.59}, {"member": "e⁻ + WHCl2 → WHCl⁻ + Cl (X = Cl)", "ωB97M-V": 3.17, "PBE0-D3(BJ)": 3.06, "r²SCAN-D4": 3.16, "B2GP-PLYP-D3(BJ)": 3.24, "CCSD(T)": 3.01}], "agreement": {"margin": 0.05, "all methods": {"on_each_member's_sign": {"agree": 3, "disagree": 0}, "on_each_pair's_order": {"agree": 2, "disagree": 0, "too_close_to_tell": 1}}, "PBE0-D3(BJ) against ωB97M-V": {"on_each_member's_sign": {"agree": 3, "disagree": 0}, "on_each_pair's_order": {"agree": 2, "disagree": 0, "too_close_to_tell": 1}, "mean_difference": 0.0133, "mean_absolute_difference_as_percent_of_the_mean_size": 2.1, "mean_absolute_difference_in_changes_between_members_as_percent_of_their_mean_size": 15.0}, "r²SCAN-D4 against ωB97M-V": {"on_each_member's_sign": {"agree": 3, "disagree": 0}, "on_each_pair's_order": {"agree": 2, "disagree": 0, "too_close_to_tell": 1}, "mean_difference": 0.0633, "mean_absolute_difference_as_percent_of_the_mean_size": 3.8, "mean_absolute_difference_in_changes_between_members_as_percent_of_their_mean_size": 31.3}, "B2GP-PLYP-D3(BJ) against ωB97M-V": {"on_each_member's_sign": {"agree": 3, "disagree": 0}, "on_each_pair's_order": {"agree": 2, "disagree": 0, "too_close_to_tell": 1}, "mean_difference": 0.103, "mean_absolute_difference_as_percent_of_the_mean_size": 2.5, "mean_absolute_difference_in_changes_between_members_as_percent_of_their_mean_size": 4.8}, "CCSD(T) against ωB97M-V": {"on_each_member's_sign": {"agree": 2, "disagree": 0}, "on_each_pair's_order": {"agree": 1, "disagree": 0}, "mean_difference": -0.105, "mean_absolute_difference_as_percent_of_the_mean_size": 2.7, "mean_absolute_difference_in_changes_between_members_as_percent_of_their_mean_size": 7.5}}}]}